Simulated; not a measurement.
{"formula": "Nb4MoS10", "space_group": "R3m", "property": "magnetic moments under pressure", "method": {"name": "r²SCAN+rVV10, from cells of slightly less and more volume with the shape and atoms relaxed, at 0 K", "program": "dft", "known_error": "In our tests of r²SCAN on three strongly magnetic metals, the net moment's fall with pressure was within 12% of the measured one in two of them, but three times too small in YFe₂, and in 29 crystals whose d ln m/d ln V was 1 or more, another meta-GGA found no magnetic order in half, and typically differed by a factor of two in the rest."}, "notes": ["Its molecules, chains or layers are only weakly bound to one another, so the modulus, and any slope per GPa, is rough.", "The remaining notes are on the crystal's structure and ground state.", "r²SCAN+rVV10 can give a metal moments that are too large, or that the real one lacks, and can choose the wrong order."], "caution": "The crystal's structure or ground state is in some doubt; see the notes after the results.", "values": {"log_moment_slope_with_log_volume": 0.4, "hydrostatic_bulk_modulus_GPa": 38.8}, "structure": {"cell": {"a": 3.31, "c": 91.705}, "sites": [["Nb", "3a", 0, 0, 0], ["Nb", "3a", 0, 0, 0.2009], ["Nb", "3a", 0, 0, 0.4003], ["Nb", "3a", 0, 0, 0.8006], ["Mo", "3a", 0, 0, 0.6004], ["S", "3a", 0, 0, 0.1168], ["S", "3a", 0, 0, 0.1511], ["S", "3a", 0, 0, 0.3162], ["S", "3a", 0, 0, 0.3504], ["S", "3a", 0, 0, 0.5172], ["S", "3a", 0, 0, 0.5514], ["S", "3a", 0, 0, 0.7165], ["S", "3a", 0, 0, 0.7507], ["S", "3a", 0, 0, 0.9172], ["S", "3a", 0, 0, 0.9502]], "relaxed_in": "r²SCAN+rVV10", "starting_structure": "a calculated one, made by putting other elements into a structure from the Materials Project or the Crystallography Open Database and relaxing it with the learned potential PET-OMat"}, "ground_state": {"method": "r²SCAN+rVV10", "program": "dft", "energy_above_hull_meV_per_atom": 15, "magnetic_order": "ferromagnetic", "kind_of_order_is_decided_in_this_method": false}, "notes_on_the_results": {"notes": ["With 2% less and more volume (steps of 0.02 in ln V), and the shape and atoms relaxed, in the same magnetic order, the pressure changes by +0.87 and −0.68 GPa, which is a bulk modulus of 38.8 GPa. Each 1% of volume changes a by 0.11% and c by 0.77%.", "The integral of the spin density's size, which is 0.24 μB per atom, changes by −0.82% when squeezed and by +0.78% when stretched, so d ln m/d ln V is 0.40. The net moment changes by −0.021 and +0.013 μB per formula unit.", "The remaining notes are on the crystal's structure and ground state.", "The crystal's relaxation moved far from the starting structure.", "The magnetic order is undecided, since the lowest states are too close to rank with confidence."]}, "run_times": {"this_property": ["r²SCAN+rVV10 relaxation in a fixed cell, 5 runs (15 atoms, 400 k-points, spin-polarised): from 25 s (2 steps) to 74 s (4 steps) on 16 vCPUs (AMD EPYC), summing to 4.2 min."]}}